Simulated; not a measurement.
{"series": "O at the N vacancy of GaN in a stack of Al₂O₃ on GaN(0001), by its depth at interface 1, the Ga face, (0001), of GaN under Al₂O₃", "what_changes": "its depth, and with it the local bonds and strain, which differ from site to site", "about": "These values are gathered from the members' own records, and the series may have further members that aren't given here. A pair of members is compared in the methods that have both. The methods disagree on it if two put it in opposite orders, each by more than any stated margin, and it's otherwise too close to tell if one is within that margin. Signs are counted likewise. A percentage is null where the mean size is within the margin. Agreement between methods doesn't show that they're right.", "quantities": [{"quantity": "the binding energy against the free atoms or radicals, in eV, with the Fermi level at mid-gap in GaN", "methods_and_checks": ["Plane-wave PAW DFT, with waves that fade out about a cutoff of 510 eV and end at 561, the one k-point (¼, ¼, ¼) and 0.01 eV of Gaussian smearing. The meta-GGA r²SCAN and the screened hybrid HSE06 each relaxed all the atoms, at a fixed lattice. The learned potential PET-MAD proposed the forms. Each defect is in its lowest held charge, and a group such as OH is whole unless a note says otherwise. A layer's band edges are calculated apart, in the same functional on a k-mesh, and lined up by the potential at its inner atoms. They are the bulk material's, and lack a thin layer's confinement, though a monolayer's are those of the lone sheet. A crystal's have r²SCAN's shift from spin–orbit coupling, which nothing else has, and a glass's lie in the tails of its bands. Against 10 measured activation energies of H₂'s reaction with dangling bonds and of the H's loss, with zero-point terms, HSE06 was 0.35 eV off on average (16% of their size). That missed our marks, but beat predicting no change between like cases. The others' mean misses were: HISS 0.36 eV (17%), r²SCAN 0.39 eV (18%). At the Si and Ge of a channel, its barriers counted from H₂ in the gas were on average 0.33 eV too low (21%), and its energies to free an H atom 0.48 eV too high (18%). Some of the measured barriers count from H₂ dissolved in the oxide, which could move that first error by 0.1 eV (6%) either way. Those are all in Si, SiGe, SiC or SiO₂, and no other material's, passivant's or step's energy was checked. r²SCAN's anharmonic X–H stretches were on average 2.6% from 12 measured ones, some of them on free surfaces. That failed our check, as it did no better between like cases than predicting no change. Against 10 measured levels of dangling bonds at Si and SiC under SiO₂, HSE06 was 0.58 eV off on average (28% of the gap). That failed our check, as it did no better between like cases than predicting no change. On Si its +1/0 levels were on average 0.31 eV too low (28%), and its 0/−1 levels 0.13 eV too high (12%). On SiC those of a C adatom over a second-layer C, which may not be the measured centre, were 2.01 eV too high (62%). On the hollow site, which was tried afterwards, its +1/0 level was 0.43 eV too low (13%), and its 0/−1 level 0.92 eV too high (28%). Against 46 measured levels of main-group defects in bulk crystals, placed in the middle of such stacks' channels, HSE06 gave a value for 43, and was 0.13 eV off on average (7% of the gap). That missed our marks, but beat predicting no change between like cases. Against 24 measured levels of transition metals placed likewise, HSE06 was 0.18 eV off on average (13% of the gap). That passed our check. Against 9 measured levels in insulators, which are less surely assigned, HSE06 gave a value for 7, and was 0.54 eV off on average (8% of the insulator's calculated gap), mostly too low. That missed our marks, but beat predicting no change between like cases. Against 36 measured valence offsets at insulators, HSE06 was 0.73 eV off on average (36% of their size), mostly too low. That missed our marks, but beat predicting no change between like cases. HSE06's isotropic hyperfine couplings were a median of 22% from 9 measured ones. That missed our marks, but beat predicting no change between like cases. For Al₂O₃ on GaN(0001), the HSE06 barrier for holes from GaN into amorphous Al₂O₃, at its (0001) face, is 0.65 eV (60%) under the median of 5 laboratories' measurements, which span 1.4 eV. For Al₂O₃ on GaN(0001), the HSE06 barrier for holes from GaN into amorphous Al₂O₃, at its (000-1) face, is 0.56 eV (28%) under one laboratory's measurement. For Al₂O₃ on GaN(0001), the HSE06 barrier for electrons from GaN into amorphous Al₂O₃, at its (0001) face, is 0.40 eV (18%) under one laboratory's measurement. On Al₂O₃ on GaN(0001): The disorder of so small a cell leaves a built-in field of about 0.9 V/nm in the film, in HSE06, which shifts its levels with depth. The Al₂O₃ has partly ordered, following the crystal, with its O in five planes, so it is no true glass, though its band edges are taken as the glass's."], "members": [{"member": "at a depth of 1.5 Å (N124, which was bonded to four Ga)", "note": "At mid-gap HSE06 has the charge +1 when bare, and +1 with the passivant. Bare: In HSE06's charge +3, +2 and +1 a neighbouring O has moved into the vacant site and left its own, which makes another defect. So a level between such a charge and another joins two different defects. Bare: In HSE06's charge +3, +2 and +1 the stack has rebonded well beyond the defect, and an atom over 5 Å away has moved by over 1 Å. Its energy and levels include that rearrangement. ", "HSE06": 6.73, "HISS": 6.87, "r²SCAN": 7.09}, {"member": "at a depth of 4.1 Å (N93, which was bonded to four Ga)", "note": "At mid-gap HSE06 has the charge +1 when bare, and +1 with the passivant.", "HSE06": 7.89, "HISS": 8.16, "r²SCAN": 8.24}, {"member": "at a depth of 6.7 Å (N64, which was bonded to four Ga)", "note": "At mid-gap HSE06 has the charge +1 when bare, and +1 with the passivant.", "HSE06": 7.88, "HISS": 8.16, "r²SCAN": 8.21}], "agreement": {"margin": 0.05, "all methods": {"on_each_member's_sign": {"agree": 3, "disagree": 0}, "on_each_pair's_order": {"agree": 2, "disagree": 0, "too_close_to_tell": 1}}, "HISS against HSE06": {"on_each_member's_sign": {"agree": 3, "disagree": 0}, "on_each_pair's_order": {"agree": 2, "disagree": 0, "too_close_to_tell": 1}, "mean_difference": 0.23, "mean_absolute_difference_as_percent_of_the_mean_size": 3.1, "mean_absolute_difference_in_changes_between_members_as_percent_of_their_mean_size": 12.1}, "r²SCAN against HSE06": {"on_each_member's_sign": {"agree": 3, "disagree": 0}, "on_each_pair's_order": {"agree": 2, "disagree": 0, "too_close_to_tell": 1}, "mean_difference": 0.347, "mean_absolute_difference_as_percent_of_the_mean_size": 4.6, "mean_absolute_difference_in_changes_between_members_as_percent_of_their_mean_size": 2.6}}}, {"quantity": "the energy that passivation takes up, in eV, with atoms exchanged with their elements and the Fermi level at mid-gap in GaN", "methods_and_checks": ["Plane-wave PAW DFT, with waves that fade out about a cutoff of 510 eV and end at 561, the one k-point (¼, ¼, ¼) and 0.01 eV of Gaussian smearing. The meta-GGA r²SCAN and the screened hybrid HSE06 each relaxed all the atoms, at a fixed lattice. The learned potential PET-MAD proposed the forms. Each defect is in its lowest held charge, and a group such as OH is whole unless a note says otherwise. A layer's band edges are calculated apart, in the same functional on a k-mesh, and lined up by the potential at its inner atoms. They are the bulk material's, and lack a thin layer's confinement, though a monolayer's are those of the lone sheet. A crystal's have r²SCAN's shift from spin–orbit coupling, which nothing else has, and a glass's lie in the tails of its bands. Against 10 measured activation energies of H₂'s reaction with dangling bonds and of the H's loss, with zero-point terms, HSE06 was 0.35 eV off on average (16% of their size). That missed our marks, but beat predicting no change between like cases. The others' mean misses were: HISS 0.36 eV (17%), r²SCAN 0.39 eV (18%). At the Si and Ge of a channel, its barriers counted from H₂ in the gas were on average 0.33 eV too low (21%), and its energies to free an H atom 0.48 eV too high (18%). Some of the measured barriers count from H₂ dissolved in the oxide, which could move that first error by 0.1 eV (6%) either way. Those are all in Si, SiGe, SiC or SiO₂, and no other material's, passivant's or step's energy was checked. r²SCAN's anharmonic X–H stretches were on average 2.6% from 12 measured ones, some of them on free surfaces. That failed our check, as it did no better between like cases than predicting no change. Against 10 measured levels of dangling bonds at Si and SiC under SiO₂, HSE06 was 0.58 eV off on average (28% of the gap). That failed our check, as it did no better between like cases than predicting no change. On Si its +1/0 levels were on average 0.31 eV too low (28%), and its 0/−1 levels 0.13 eV too high (12%). On SiC those of a C adatom over a second-layer C, which may not be the measured centre, were 2.01 eV too high (62%). On the hollow site, which was tried afterwards, its +1/0 level was 0.43 eV too low (13%), and its 0/−1 level 0.92 eV too high (28%). Against 46 measured levels of main-group defects in bulk crystals, placed in the middle of such stacks' channels, HSE06 gave a value for 43, and was 0.13 eV off on average (7% of the gap). That missed our marks, but beat predicting no change between like cases. Against 24 measured levels of transition metals placed likewise, HSE06 was 0.18 eV off on average (13% of the gap). That passed our check. Against 9 measured levels in insulators, which are less surely assigned, HSE06 gave a value for 7, and was 0.54 eV off on average (8% of the insulator's calculated gap), mostly too low. That missed our marks, but beat predicting no change between like cases. Against 36 measured valence offsets at insulators, HSE06 was 0.73 eV off on average (36% of their size), mostly too low. That missed our marks, but beat predicting no change between like cases. HSE06's isotropic hyperfine couplings were a median of 22% from 9 measured ones. That missed our marks, but beat predicting no change between like cases. For Al₂O₃ on GaN(0001), the HSE06 barrier for holes from GaN into amorphous Al₂O₃, at its (0001) face, is 0.65 eV (60%) under the median of 5 laboratories' measurements, which span 1.4 eV. For Al₂O₃ on GaN(0001), the HSE06 barrier for holes from GaN into amorphous Al₂O₃, at its (000-1) face, is 0.56 eV (28%) under one laboratory's measurement. For Al₂O₃ on GaN(0001), the HSE06 barrier for electrons from GaN into amorphous Al₂O₃, at its (0001) face, is 0.40 eV (18%) under one laboratory's measurement. On Al₂O₃ on GaN(0001): The disorder of so small a cell leaves a built-in field of about 0.9 V/nm in the film, in HSE06, which shifts its levels with depth. The Al₂O₃ has partly ordered, following the crystal, with its O in five planes, so it is no true glass, though its band edges are taken as the glass's."], "members": [{"member": "at a depth of 1.5 Å (N124, which was bonded to four Ga)", "note": "At mid-gap HSE06 has the charge +1 when bare, and +1 with the passivant. Bare: In HSE06's charge +3, +2 and +1 a neighbouring O has moved into the vacant site and left its own, which makes another defect. So a level between such a charge and another joins two different defects. Bare: In HSE06's charge +3, +2 and +1 the stack has rebonded well beyond the defect, and an atom over 5 Å away has moved by over 1 Å. Its energy and levels include that rearrangement. ", "HSE06": -4.01, "HISS": -4.34, "r²SCAN": -4.26}, {"member": "at a depth of 4.1 Å (N93, which was bonded to four Ga)", "note": "At mid-gap HSE06 has the charge +1 when bare, and +1 with the passivant.", "HSE06": -5.18, "HISS": -5.63, "r²SCAN": -5.41}, {"member": "at a depth of 6.7 Å (N64, which was bonded to four Ga)", "note": "At mid-gap HSE06 has the charge +1 when bare, and +1 with the passivant.", "HSE06": -5.16, "HISS": -5.63, "r²SCAN": -5.39}], "agreement": {"margin": 0.05, "all methods": {"on_each_member's_sign": {"agree": 3, "disagree": 0}, "on_each_pair's_order": {"agree": 2, "disagree": 0, "too_close_to_tell": 1}}, "HISS against HSE06": {"on_each_member's_sign": {"agree": 3, "disagree": 0}, "on_each_pair's_order": {"agree": 2, "disagree": 0, "too_close_to_tell": 1}, "mean_difference": -0.417, "mean_absolute_difference_as_percent_of_the_mean_size": 8.7, "mean_absolute_difference_in_changes_between_members_as_percent_of_their_mean_size": 12.0}, "r²SCAN against HSE06": {"on_each_member's_sign": {"agree": 3, "disagree": 0}, "on_each_pair's_order": {"agree": 2, "disagree": 0, "too_close_to_tell": 1}, "mean_difference": -0.237, "mean_absolute_difference_as_percent_of_the_mean_size": 4.9, "mean_absolute_difference_in_changes_between_members_as_percent_of_their_mean_size": 1.7}}}]}